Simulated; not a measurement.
{"series": "Core levels of the products of the adsorption of the carboxylic acids, RCOOH, on Si₀.₅Ge₀.₅(100)-(2×1), with one H on each dimer atom", "what_changes": "the group R", "about": "These values are gathered from the members' own records, and the series may have further members that aren't given here. A pair of members is compared in the methods that have both. The methods disagree on it if two put it in opposite orders, each by more than any stated margin, and it's otherwise too close to tell if one is within that margin. Signs are counted likewise. A percentage is null where the mean size is within the margin. Agreement between methods doesn't show that they're right.", "quantities": [{"quantity": "O 1s binding energy from the clean face's vacuum level, in eV", "methods_and_checks": ["Plane-wave PAW DFT in VASP 6.6.1, as the difference of total energies with and without a core hole, corrected on a surface for the hole's periodic images. Each functional takes the same structure, which r²SCAN+rVV10 in our DFT code relaxed, mostly from a learned potential's proposal. Each element's binding energies are tied to one measured line, so the functionals' agreement on their size shows little, and it's their changes between members that test them. The runs have a frozen core, and on our test molecules r²SCAN's 2p shifts of Al, Si, P and S were on average 6 to 7% larger than all-electron PySCF's, by up to 0.6 eV, and some metals' were off by as large a share or more. A small shift whose initial- and final-state parts nearly cancel can be off by a larger one. A member with unlike atoms of an element gives the sort that its note names. Unless the quantity names an element, that atom can be of another element from one member to the next, as the one that binds comes first. Outside metals each face has its own zero, its vacuum level, so a change of binding energy between faces includes that of their potentials, and spectra wouldn't show it as it stands. Members can differ in their site and coverage, and their own records have the known errors."], "members": [{"member": "HCOOH", "note": "1s of O in CH3O2, bonded to C, and to Si of the surface", "r²SCAN": 536.33, "HSE06": 536.28, "PBEsol": 536.37}, {"member": "AcOH", "note": "1s of O in C2H5O2, bonded to C, and to Si of the surface", "r²SCAN": 536.41, "HSE06": 536.36, "PBEsol": 536.46}, {"member": "EtCOOH", "note": "1s of O in C3H7O2, bonded to C, and to Si of the surface", "r²SCAN": 536.41, "HSE06": 536.35, "PBEsol": 536.45}, {"member": "tBuCOOH", "note": "1s of O in C5H11O2, bonded to C, and to Si of the surface", "r²SCAN": 536.26, "HSE06": 536.2, "PBEsol": 536.31}, {"member": "CF3COOH", "note": "1s of O in C2H2F3O2, bonded to C, and to Si of the surface", "r²SCAN": 536.87, "HSE06": 536.82, "PBEsol": 536.87}], "agreement": {"margin": 0.1, "all methods": {"on_each_member's_sign": {"agree": 5, "disagree": 0}, "on_each_pair's_order": {"agree": 6, "disagree": 0, "too_close_to_tell": 4}}, "HSE06 against r²SCAN": {"on_each_member's_sign": {"agree": 5, "disagree": 0}, "on_each_pair's_order": {"agree": 6, "disagree": 0, "too_close_to_tell": 4}, "mean_difference": -0.054, "mean_absolute_difference_as_percent_of_the_mean_size": 0.0, "mean_absolute_difference_in_changes_between_members_as_percent_of_their_mean_size": 2.3}, "PBEsol against r²SCAN": {"on_each_member's_sign": {"agree": 5, "disagree": 0}, "on_each_pair's_order": {"agree": 6, "disagree": 0, "too_close_to_tell": 4}, "mean_difference": 0.036, "mean_absolute_difference_as_percent_of_the_mean_size": 0.0, "mean_absolute_difference_in_changes_between_members_as_percent_of_their_mean_size": 8.5}}}, {"quantity": "shift of the named atom's line from the free molecule's, in eV", "methods_and_checks": ["Plane-wave PAW DFT in VASP 6.6.1, as the difference of total energies with and without a core hole, corrected on a surface for the hole's periodic images. Each functional takes the same structure, which r²SCAN+rVV10 in our DFT code relaxed, mostly from a learned potential's proposal. Each element's binding energies are tied to one measured line, so the functionals' agreement on their size shows little, and it's their changes between members that test them. The runs have a frozen core, and on our test molecules r²SCAN's 2p shifts of Al, Si, P and S were on average 6 to 7% larger than all-electron PySCF's, by up to 0.6 eV, and some metals' were off by as large a share or more. A small shift whose initial- and final-state parts nearly cancel can be off by a larger one. A member with unlike atoms of an element gives the sort that its note names. Unless the quantity names an element, that atom can be of another element from one member to the next, as the one that binds comes first. Outside metals each face has its own zero, its vacuum level, so a change of binding energy between faces includes that of their potentials, and spectra wouldn't show it as it stands. Members can differ in their site and coverage, and their own records have the known errors."], "members": [{"member": "HCOOH", "note": "1s of O in CH3O2, bonded to C, and to Si of the surface; counted from free HCOOH's O bonded to C", "HSE06": -2.6}, {"member": "AcOH", "note": "1s of O in C2H5O2, bonded to C, and to Si of the surface; counted from free AcOH's O bonded to C", "HSE06": -1.84, "PBEsol": -1.8}, {"member": "EtCOOH", "note": "1s of O in C3H7O2, bonded to C, and to Si of the surface; counted from free EtCOOH's O bonded to C", "HSE06": -1.71, "PBEsol": -1.68}, {"member": "tBuCOOH", "note": "1s of O in C5H11O2, bonded to C, and to Si of the surface; counted from free tBuCOOH's O bonded to C", "PBEsol": -1.6}, {"member": "CF3COOH", "note": "1s of O in C2H2F3O2, bonded to C, and to Si of the surface; counted from free CF3COOH's O bonded to C", "HSE06": -2.67, "PBEsol": -2.61}]}, {"quantity": "C 1s binding energy from the clean face's vacuum level, in eV", "methods_and_checks": ["Plane-wave PAW DFT in VASP 6.6.1, as the difference of total energies with and without a core hole, corrected on a surface for the hole's periodic images. Each functional takes the same structure, which r²SCAN+rVV10 in our DFT code relaxed, mostly from a learned potential's proposal. Each element's binding energies are tied to one measured line, so the functionals' agreement on their size shows little, and it's their changes between members that test them. The runs have a frozen core, and on our test molecules r²SCAN's 2p shifts of Al, Si, P and S were on average 6 to 7% larger than all-electron PySCF's, by up to 0.6 eV, and some metals' were off by as large a share or more. A small shift whose initial- and final-state parts nearly cancel can be off by a larger one. A member with unlike atoms of an element gives the sort that its note names. Unless the quantity names an element, that atom can be of another element from one member to the next, as the one that binds comes first. Outside metals each face has its own zero, its vacuum level, so a change of binding energy between faces includes that of their potentials, and spectra wouldn't show it as it stands. Members can differ in their site and coverage, and their own records have the known errors."], "members": [{"member": "HCOOH", "note": "1s of C in CH3O2, bonded to 2 H and 2 O", "r²SCAN": 292.51, "HSE06": 292.55, "PBEsol": 292.37}, {"member": "AcOH", "note": "1s of C in C2H5O2, bonded to H, 2 O and C", "r²SCAN": 292.58, "HSE06": 292.65, "PBEsol": 292.49}, {"member": "EtCOOH", "note": "1s of C in C3H7O2, bonded to H, 2 O and C", "r²SCAN": 292.43, "HSE06": 292.5, "PBEsol": 292.35}, {"member": "tBuCOOH", "note": "1s of C in C5H11O2, bonded to H, 2 O and C", "r²SCAN": 292.32, "HSE06": 292.4, "PBEsol": 292.26}, {"member": "CF3COOH", "note": "1s of C in C2H2F3O2, bonded to H, 2 O and C", "r²SCAN": 293.22, "HSE06": 293.32, "PBEsol": 293.07}], "agreement": {"margin": 0.1, "all methods": {"on_each_member's_sign": {"agree": 5, "disagree": 0}, "on_each_pair's_order": {"agree": 7, "disagree": 0, "too_close_to_tell": 3}}, "HSE06 against r²SCAN": {"on_each_member's_sign": {"agree": 5, "disagree": 0}, "on_each_pair's_order": {"agree": 7, "disagree": 0, "too_close_to_tell": 3}, "mean_difference": 0.072, "mean_absolute_difference_as_percent_of_the_mean_size": 0.0, "mean_absolute_difference_in_changes_between_members_as_percent_of_their_mean_size": 6.7}, "PBEsol against r²SCAN": {"on_each_member's_sign": {"agree": 5, "disagree": 0}, "on_each_pair's_order": {"agree": 7, "disagree": 0, "too_close_to_tell": 3}, "mean_difference": -0.104, "mean_absolute_difference_as_percent_of_the_mean_size": 0.0, "mean_absolute_difference_in_changes_between_members_as_percent_of_their_mean_size": 12.3}}}, {"quantity": "shift from the substrate's own line, of a surface atom that the species has changed, in eV", "methods_and_checks": ["Plane-wave PAW DFT in VASP 6.6.1, as the difference of total energies with and without a core hole, corrected on a surface for the hole's periodic images. Each functional takes the same structure, which r²SCAN+rVV10 in our DFT code relaxed, mostly from a learned potential's proposal. Each element's binding energies are tied to one measured line, so the functionals' agreement on their size shows little, and it's their changes between members that test them. The runs have a frozen core, and on our test molecules r²SCAN's 2p shifts of Al, Si, P and S were on average 6 to 7% larger than all-electron PySCF's, by up to 0.6 eV, and some metals' were off by as large a share or more. A small shift whose initial- and final-state parts nearly cancel can be off by a larger one. A member with unlike atoms of an element gives the sort that its note names. Unless the quantity names an element, that atom can be of another element from one member to the next, as the one that binds comes first. Outside metals each face has its own zero, its vacuum level, so a change of binding energy between faces includes that of their potentials, and spectra wouldn't show it as it stands. Members can differ in their site and coverage, and their own records have the known errors."], "members": [{"member": "HCOOH", "note": "2p3/2 of surface Si bonded to Si and 2 Ge, and to O of the species", "r²SCAN": 0.83, "HSE06": 0.84, "PBEsol": 0.74}, {"member": "AcOH", "note": "2p3/2 of surface Si bonded to Si and 2 Ge, and to O of the species", "r²SCAN": 0.82, "HSE06": 0.83, "PBEsol": 0.73}, {"member": "EtCOOH", "note": "2p3/2 of surface Si bonded to Si and 2 Ge, and to O of the species", "r²SCAN": 0.82, "HSE06": 0.83, "PBEsol": 0.73}, {"member": "tBuCOOH", "note": "2p3/2 of surface Si bonded to Si and 2 Ge, and to O of the species", "r²SCAN": 0.85, "HSE06": 0.86, "PBEsol": 0.76}, {"member": "CF3COOH", "note": "2p3/2 of surface Si bonded to Si and 2 Ge, and to O of the species", "r²SCAN": 0.92, "HSE06": 0.93, "PBEsol": 0.82}], "agreement": {"margin": 0.1, "all methods": {"on_each_member's_sign": {"agree": 5, "disagree": 0}, "on_each_pair's_order": {"agree": 0, "disagree": 0, "too_close_to_tell": 10}}, "HSE06 against r²SCAN": {"on_each_member's_sign": {"agree": 5, "disagree": 0}, "on_each_pair's_order": {"agree": 0, "disagree": 0, "too_close_to_tell": 10}, "mean_difference": 0.01, "mean_absolute_difference_as_percent_of_the_mean_size": 1.2, "mean_absolute_difference_in_changes_between_members_as_percent_of_their_mean_size": null}, "PBEsol against r²SCAN": {"on_each_member's_sign": {"agree": 5, "disagree": 0}, "on_each_pair's_order": {"agree": 0, "disagree": 0, "too_close_to_tell": 10}, "mean_difference": -0.092, "mean_absolute_difference_as_percent_of_the_mean_size": 10.8, "mean_absolute_difference_in_changes_between_members_as_percent_of_their_mean_size": null}}}]}